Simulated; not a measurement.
{"formula": "SrMnCl5", "space_group": "C2/c", "property": "magnetic ground state among collinear orders", "method": {"name": "r²SCAN+U+rVV10 (U = 1.7 eV on Mn)", "program": "dft", "known_error": "On oxides and halides with a U in our tests, it told rightly whether a magnet has a net moment or is an antiferromagnet in 158 of 184, missed measured ordered moments by 0.3 μB on average, and gave an order to 10 of 11 that really have none. Its competing phases and elements may have used any of our builds. Put on one zero, their energies agreed within 0.13 meV per atom in nine of ten, but about one magnetic run in fifty ended in another state."}, "notes": ["The moments are spins alone, and a site's is that within a sphere whose radius is about 0.4 of its atom's shortest bond.", "A label such as Cl2 counts that element's sites, in the structure's order.", "In our tests on five chlorides and bromides, the gap in r²SCAN with a U was up to 1.5 eV too narrow."], "caution": "Some of these results are doubtful; see the notes after them.", "structure": {"cell": {"a": 8.827, "b": 9.382, "c": 9.551, "beta": 109.96}, "sites": [["Sr", "4e", 0, 0.0708, 0.25], ["Mn", "4c", 0.25, 0.25, 0], ["Cl", "4e", 0, 0.7669, 0.25], ["Cl", "8f", 0.0814, 0.3279, 0.1177], ["Cl", "8f", 0.2096, 0.0142, 0.0564]], "relaxed_in": "r²SCAN+U+rVV10 (U = 1.7 eV on Mn)", "starting_structure": "a calculated one from the Alexandria database"}, "values": {"magnetic_order": "antiferromagnetic", "kind_of_order_is_decided_in_this_method": true, "net_moment_μB_per_formula_unit": 0.0, "site_moments_μB": {"Mn": [3.73, -3.73], "Cl2": [0.04, -0.04], "Cl3": [0.04, -0.04]}, "list_of_orders": [{"order": "the ground state's order (spins opposed in all of the Mn–Mn pairs at 5.30 Å and all at 6.44 Å)", "energy_meV_per_magnetic_atom": -31}, {"order": "spins opposed in all of the Mn–Mn pairs at 5.30 Å and none at 6.44 Å", "energy_meV_per_magnetic_atom": -31}, {"order": "spins opposed in half of the Mn–Mn pairs at 5.30 Å and half at 6.44 Å", "energy_meV_per_magnetic_atom": -15.3}, {"order": "spins opposed in half of the Mn–Mn pairs at 5.30 Å and none at 6.44 Å", "energy_meV_per_magnetic_atom": -15.3}, {"order": "parallel spins", "energy_meV_per_magnetic_atom": 0}]}, "ground_state": {"method": "r²SCAN+U+rVV10", "program": "dft", "energy_above_hull_meV_per_atom": 50}, "notes_on_the_results": {"notes": ["By their coarse meshes of k-points, the list's energies can be several meV off.", "Spins are opposed in all of the Mn–Mn pairs at 5.28 Å and in all at 6.44 Å. The spins form alternating (100) layers, 4.1 Å apart. The pairs that Cl bridges at over 140° are Mn–Cl–Mn at 5.28 Å (173°), all opposed.", "This is the lowest state found from seven collinear starts. The list's distances and energies, per Mn, are from rougher runs with fewer k-points, on the structure relaxed from parallel spins. With the two compared states relaxed and with the full k-points, this state lies 32 meV per Mn below parallel spins. The list leaves out further states, from −14.8 up.", "The electrons with a U may settle in several states, and this is the lowest that a search found in this cell."]}}